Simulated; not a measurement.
{"formula": "DyAl3Cl12", "space_group": "P3_112", "property": "electronic permittivity and Born charges", "method": {"name": "HSE06 perturbation theory, with the ions held, on the structure from r²SCAN+rVV10", "program": "our DFT code", "known_error": "In our tests of HSE06 on 19 crystals without moments, the electronic permittivity was typically 2% from the measured one, and at worst 35% too low, but no tested crystal had 4f in the core."}, "notes": ["The indices and the reflectance, at normal incidence, hold well below the gap and above the vibrations, and the polarisability is by Clausius and Mossotti's relation. A single permittivity is a mean over directions, and the single index and the reflectance follow from the mean electronic permittivity. The principal indices are listed lowest first, and the birefringence is their spread.", "Tensors have x along a and y in the plane of a and b, and a Born tensor is that of the atom at its site's listed position, with a row for each direction of the field. An element's sites are numbered in the structure's order.", "The structure's stability wasn't tested in HSE06.", "The remaining notes are on the crystal's structure and ground state.", "Dy is calculated as trivalent, with its 4f electrons held in the core, so their moment and levels are left out. Its PAW file is pslibrary's, regenerated with an added f projector that was set by agreement with VASP.", "The gap in r²SCAN+rVV10 is usually too narrow, but the 4f levels that are left out, above all Pr's and Tb's, can really lie inside a wide gap, and make the real one narrower still."], "values": {"electronic_permittivity": 2.46, "refractive_index": 1.57, "principal_refractive_indices": [1.556, 1.573, 1.573], "birefringence": 0.017, "reflectance_below_the_gap": 0.049, "electronic_polarisability_Å3_per_formula_unit": 36.8, "electronic_permittivity_tensor": [[2.47, 0, 0], [0, 2.47, 0], [0, 0, 2.42]], "born_charges_e": [{"site": "Dy", "mean": 3.27, "tensor": [[3.31, -0.06, 0.18], [-0.06, 3.25, 0.31], [0.23, 0.4, 3.24]]}, {"site": "Al1", "mean": 2.29, "tensor": [[2.0, 0.33, -0.34], [0.33, 2.38, -0.59], [-0.38, -0.65, 2.49]]}, {"site": "Al2", "mean": 2.34, "tensor": [[2.27, -0.13, 0.05], [-0.13, 2.77, 0.28], [0.09, 0.29, 1.98]]}, {"site": "Cl1", "mean": -0.83, "tensor": [[-0.83, 0.27, 0.08], [0.3, -0.79, -0.41], [0.14, -0.45, -0.87]]}, {"site": "Cl2", "mean": -0.91, "tensor": [[-0.98, 0.48, 0.09], [0.48, -0.81, -0.21], [0.08, -0.2, -0.93]]}, {"site": "Cl3", "mean": -0.83, "tensor": [[-1.1, 0.32, -0.06], [0.43, -0.82, 0.06], [-0.04, 0.03, -0.58]]}, {"site": "Cl4", "mean": -0.91, "tensor": [[-1.05, 0.44, -0.02], [0.46, -0.84, -0.2], [-0.01, -0.15, -0.84]]}, {"site": "Cl5", "mean": -0.84, "tensor": [[-0.58, 0.17, 0.4], [0.13, -0.91, -0.24], [0.42, -0.23, -1.03]]}, {"site": "Cl6", "mean": -0.8, "tensor": [[-0.64, 0.23, -0.12], [0.15, -1.16, 0.29], [-0.08, 0.33, -0.6]]}]}, "structure": {"cell": {"a": 10.331, "c": 15.305}, "sites": [["Dy", "3a", 0.1689, 0.8311, "1/3"], ["Al", "3b", 0.9286, 0.0714, "5/6"], ["Al", "6c", 0.0305, 0.4434, 0.2653], ["Cl", "6c", 0.0092, 0.1754, 0.5147], ["Cl", "6c", 0.0208, 0.4775, 0.6087], ["Cl", "6c", 0.1589, 0.3401, 0.2846], ["Cl", "6c", 0.1616, 0.5028, 0.8041], ["Cl", "6c", 0.2796, 0.1297, 0.3849], ["Cl", "6c", 0.5007, 0.1808, 0.8753]], "relaxed_in": "r²SCAN+rVV10", "starting_structure": "a measured one from the Crystallography Open Database"}, "ground_state": {"method": "r²SCAN+rVV10", "program": "our DFT code", "energy_above_hull_meV_per_atom": 39, "magnetic_order_without_4f_moments": "none"}, "notes_on_the_results": {"notes": ["The remaining notes are on the crystal's structure and ground state.", "Its volume ends 5% smaller than in the measured structure from which it began. The calculation leaves out thermal and zero-point expansion."]}, "run_times": {"this_property": ["Our DFT code, HSE06 single point (48 atoms, 4 k-points): 5.2 min on 16 vCPUs (Intel Xeon).", "Our DFT code, HSE06 DFPT permittivity and Born charges with their ground state (48 atoms, 4 k-points): 12 min on 32 vCPUs (AMD EPYC).", "Together these used 7.8 vCPU-hours."]}}